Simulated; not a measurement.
{"formula": "Ba2YCr2F11", "space_group": "P3_2", "property": "Bader charges", "method": {"name": "r²SCAN+U (U = 1 eV on Cr), with Bader's analysis of the density", "program": "our DFT code", "known_error": "In our tests on over 100 crystals, our DFT code's and VASP's mean charges of an element differed by 0.01 e in the median, and by about 0.3 e at most, in perchlorates, where our DFT code's match a calculation with all the electrons."}, "notes": ["Sites are numbered by element in the order of the structure's list, and are given only where an element's atoms differ by 0.05 e or more.", "A Bader charge is not an oxidation state: in a salt it's usually smaller, and in an alloy it also counts how the atoms share the space.", "Our own script averages the atoms' charges, and gives any maximum of the density on a bond between two like atoms of a non-metal or metalloid to those atoms.", "The remaining notes are on the crystal's structure and ground state.", "In our tests on five chlorides and bromides, the gap in r²SCAN with a U was up to 1.5 eV too narrow. We have tested no fluoride, whose gap may be several eV too narrow.", "r²SCAN+U can choose the wrong magnetic order, or give one to a crystal that really has none."], "caution": "The crystal's structure or ground state is in some doubt; see the notes after the results.", "values": {"mean_charges_e": {"Ba": 1.75, "Y": 2.38, "Cr": 1.58, "F": -0.82}, "charges_of_unlike_sites_e": {"F1": -0.82, "F2": -0.83, "F3": -0.81, "F4": -0.82, "F5": -0.81, "F6": -0.83, "F7": -0.85, "F8": -0.83, "F9": -0.83, "F10": -0.79, "F11": -0.81}, "mean_basin_volumes_Å3": {"Ba": 23.3, "Y": 12.1, "Cr": 11.1, "F": 14.0}}, "structure": {"cell": {"a": 7.826, "c": 13.27}, "sites": [["Ba", "3a", -0.012, 0.1358, 0], ["Ba", "3a", 0.5055, 0.1896, 0.7978], ["Y", "3a", 0.1995, 0.5611, 0.2356], ["Cr", "3a", 0.0331, 0.3791, 0.7339], ["Cr", "3a", 0.3378, 0.2865, 0.5664], ["F", "3a", -0.0273, 0.3832, 0.1296], ["F", "3a", 0.0385, 0.2785, 0.3124], ["F", "3a", 0.0929, 0.5163, 0.6011], ["F", "3a", 0.0695, 0.1547, 0.5124], ["F", "3a", 0.062, 0.791, 0.0382], ["F", "3a", 0.1211, 0.4689, 0.8916], ["F", "3a", 0.257, 0.6439, 0.4118], ["F", "3a", 0.2905, 0.1655, 0.1423], ["F", "3a", 0.3682, 0.3349, 0.9413], ["F", "3a", 0.4691, 0.371, 0.4293], ["F", "3a", 0.599, 0.3596, 0.6188]], "relaxed_in": "r²SCAN+U (U = 1 eV on Cr)", "starting_structure": "a calculated one from the Materials Project"}, "ground_state": {"method": "r²SCAN+U", "program": "our DFT code", "energy_above_hull_meV_per_atom": 89, "magnetic_order": "ferromagnetic", "kind_of_order_is_decided_in_this_method": false}, "notes_on_the_results": {"notes": ["The remaining notes are on the crystal's structure and ground state.", "The crystal's relaxation moved far from the starting structure.", "The lowest calculated mixture of competing phases rests on the fitted energy of Cr, with which that metal's compounds are usually off by 0.1 eV for each of its atoms, and seldom by over 0.3. Alloys and other metal-rich compounds of Cr are left out in r²SCAN+U, and one of them might lower the mixture.", "The magnetic order is undecided, since the lowest states are too close to rank with confidence."]}, "run_times": {"this_property": ["Our DFT code, r²SCAN+U single point with Bader charges (48 atoms, 72 k-points, spin-polarised): 81 s on 16 vCPUs (AMD EPYC)."]}}